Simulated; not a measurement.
{"formula": "PrRu4As12", "space_group": "Im-3", "property": "electric field gradients and quadrupole couplings", "method": {"name": "r²SCAN", "program": "our DFT code", "known_error": "In our tests on 74 crystals, 83 quadrupole couplings of various elements lay typically 10% from the measured ones, and within 25% four times in five, though small ones can be far off."}, "notes": ["The gradients are for atoms at rest. Vzz is the tensor's principal value of largest size. A coupling is the size of eQVzz/h, for the isotope's tabulated quadrupole moment Q (Stone, IAEA, INDC(NDS)-0833, 2021).", "In our tests on five metals of lanthanides with 4f in the core, each relaxed in both codes, our DFT code's and VASP's gradients at atoms other than the lanthanide and Pt differed by up to a quarter, and small ones and their asymmetries by more.", "Any hyperfine field from the 4f moments of Pr is left out.", "The remaining notes are on the crystal's structure and ground state.", "Pr is calculated as trivalent, with its 4f electrons held in the core, so their moment and levels are left out. Its PAW file is pslibrary's, regenerated with an added f projector that was set by agreement with VASP."], "caution": "Some of these results are doubtful; see the notes after them.", "structure": {"cell": {"a": 8.541}, "sites": [["Pr", "2a", 0, 0, 0], ["Ru", "8c", 0.25, 0.25, 0.25], ["As", "24g", 0, 0.1496, 0.3499]], "relaxed_in": "r²SCAN", "starting_structure": "a calculated one from the Materials Project"}, "values": {"sites": {"Pr": {"Vzz_1e21_V_per_m2": 0.0}, "Ru": {"Vzz_1e21_V_per_m2": 6.71, "asymmetry": 0.0, "isotope": "101Ru", "quadrupole_coupling_size_MHz": 74.6, "highest_NQR_line_MHz": 22.4}, "As": {"Vzz_1e21_V_per_m2": -14.1, "asymmetry": 0.46, "Vzz_axis": "along ⟨100⟩", "isotope": "75As", "quadrupole_coupling_size_MHz": 106, "highest_NQR_line_MHz": 55.0}}}, "ground_state": {"method": "r²SCAN", "program": "our DFT code", "energy_above_hull_meV_per_atom": 1, "magnetic_order_without_4f_moments": "none"}, "notes_on_the_results": {"notes": ["By Löwdin's projections, As's p orbital along the axis of Vzz holds 1.24 electrons, and the two across it 1.05 each on average. These counts move charge from anions to cations, so they compare only between sites with like neighbours, and to about 0.03 electron. In our tests an imbalance of under 0.2 electron followed the gradient poorly.", "At Ru, a coarser mesh of k-points may change the gradient by up to a quarter, or by 0.04 × 10²¹ V/m² where it is small."]}, "run_times": {"this_property": ["Our DFT code, r²SCAN single point with electric field gradients (17 atoms, 9×9×9 k-mesh): 15 s on 16 vCPUs (AMD EPYC).", "Our DFT code, r²SCAN single point with electric field gradients (17 atoms, 256 k-points): 21 s on 4 vCPUs (AMD EPYC).", "Our DFT code, r²SCAN single point (17 atoms, 256 k-points): 32 s on 4 vCPUs (AMD EPYC).", "Together these used 7.5 vCPU-minutes."]}}